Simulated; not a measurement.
{"formula": "Cs3FeS3", "space_group": "Cmce", "property": "Raman spectrum", "method": {"name": "harmonic modes at Γ, from force constants by displacements in r²SCAN+rVV10", "program": "The DFT code, with our own scripts for the modes and their symmetries", "known_error": "In our tests on 11 magnets with a gap, ten of them with a U, half of 62 measured Raman lines were met within 1.2%, and nine in ten within 3.8%."}, "notes": ["Only a few kinds of bond are examined in naming a mode's motion, so it may also stretch others.", "At third order the DFT code takes a magnet only in a GGA without a U, whose gap is usually far too narrow, and the response may then be several times too large.", "Scattering by magnons is left out.", "A negative frequency is an imaginary one.", "The remaining notes are on the crystal's structure and ground state.", "Without a U, the gap in r²SCAN+rVV10 of a compound with moments on an open d shell can be several times too narrow.", "r²SCAN+rVV10 can choose the wrong magnetic order, or give one to a crystal that really has none."], "caution": "Some of these results are doubtful; see the notes after them.", "structure": {"cell": {"a": 19.239, "b": 7.23, "c": 13.375}, "sites": [["Cs", "8f", 0, 0.1191, 0.1907], ["Cs", "16g", 0.1775, 0.1429, 0.8756], ["Fe", "8d", 0.4239, 0, 0], ["S", "8f", 0, 0.2177, 0.4422], ["S", "16g", 0.1422, 0.1249, 0.6216]], "relaxed_in": "r²SCAN+rVV10", "starting_structure": "a calculated one from the Materials Project"}, "values": {"lines_allowed_by_symmetry": 42, "strongest_line_cm-1": null, "strongest_line_percent_of_area": null, "strongest_line_efficiency_1e-9_per_cm_per_sr": null, "total_efficiency_1e-9_per_cm_per_sr": null, "lines": [{"frequency_cm-1": -10, "symmetry": "B2g", "kinetic_energy_and_motion": "Cs 75%, S 22%"}, {"frequency_cm-1": 23, "symmetry": "B1g", "kinetic_energy_and_motion": "Cs 82%, S 15%"}, {"frequency_cm-1": 33, "symmetry": "B1g", "kinetic_energy_and_motion": "Cs 93%"}, {"frequency_cm-1": 40, "symmetry": "Ag", "kinetic_energy_and_motion": "Cs 80%, S 20%"}, {"frequency_cm-1": 41, "symmetry": "B2g", "kinetic_energy_and_motion": "Cs 98%"}, {"frequency_cm-1": 44, "symmetry": "Ag", "kinetic_energy_and_motion": "Cs 97%"}, {"frequency_cm-1": 47, "symmetry": "B3g", "kinetic_energy_and_motion": "Cs 96%"}, {"frequency_cm-1": 50, "symmetry": "B2g", "kinetic_energy_and_motion": "Cs 70%, S 23%"}, {"frequency_cm-1": 53, "symmetry": "B1g", "kinetic_energy_and_motion": "Cs 91%"}, {"frequency_cm-1": 55, "symmetry": "B3g", "kinetic_energy_and_motion": "Cs 97%"}, {"frequency_cm-1": 61, "symmetry": "Ag", "kinetic_energy_and_motion": "Cs 95%"}, {"frequency_cm-1": 62, "symmetry": "B2g", "kinetic_energy_and_motion": "Cs 98%"}, {"frequency_cm-1": 66, "symmetry": "B1g", "kinetic_energy_and_motion": "Cs 92%"}, {"frequency_cm-1": 67, "symmetry": "B3g", "kinetic_energy_and_motion": "Cs 99%"}, {"frequency_cm-1": 68, "symmetry": "Ag", "kinetic_energy_and_motion": "Cs 98%"}, {"frequency_cm-1": 71, "symmetry": "Ag", "kinetic_energy_and_motion": "Cs 99%"}, {"frequency_cm-1": 74, "symmetry": "B3g", "kinetic_energy_and_motion": "Cs 98%"}, {"frequency_cm-1": 81, "symmetry": "B3g", "kinetic_energy_and_motion": "Cs 97%"}, {"frequency_cm-1": 87, "symmetry": "B1g", "kinetic_energy_and_motion": "S 66%, Fe 18%, Cs 16%; turns Fe₂S₆ groups"}, {"frequency_cm-1": 88, "symmetry": "B2g", "kinetic_energy_and_motion": "S 53%, Cs 37%; turns Fe₂S₆ groups"}, {"frequency_cm-1": 102, "symmetry": "Ag", "kinetic_energy_and_motion": "S 75%, Cs 24%; turns Fe₂S₆ groups"}, {"frequency_cm-1": 104, "symmetry": "B3g", "kinetic_energy_and_motion": "S 91%; turns Fe₂S₆ groups"}, {"frequency_cm-1": 107, "symmetry": "B2g", "kinetic_energy_and_motion": "S 48%, Fe 35%, Cs 17%; turns Fe₂S₆ groups"}, {"frequency_cm-1": 108, "symmetry": "B1g", "kinetic_energy_and_motion": "S 48%, Fe 32%, Cs 20%; turns Fe₂S₆ groups"}, {"frequency_cm-1": 149, "symmetry": "B1g", "kinetic_energy_and_motion": "S 71%, Fe 24%; bends Fe₂S₆ groups"}, {"frequency_cm-1": 150, "symmetry": "B3g", "kinetic_energy_and_motion": "S 65%, Fe 32%; bends Fe₂S₆ groups"}, {"frequency_cm-1": 150, "symmetry": "B2g", "kinetic_energy_and_motion": "S 67%, Fe 28%; bends Fe₂S₆ groups"}, {"frequency_cm-1": 154, "symmetry": "Ag", "kinetic_energy_and_motion": "S 58%, Fe 41%; bends Fe₂S₆ groups"}, {"frequency_cm-1": 166, "symmetry": "B2g", "kinetic_energy_and_motion": "S 64%, Fe 35%; bends Fe₂S₆ groups"}, {"frequency_cm-1": 168, "symmetry": "Ag", "kinetic_energy_and_motion": "S 93%; bends Fe₂S₆ groups"}, {"frequency_cm-1": 168, "symmetry": "B1g", "kinetic_energy_and_motion": "S 63%, Fe 36%; bends Fe₂S₆ groups"}, {"frequency_cm-1": 174, "symmetry": "B3g", "kinetic_energy_and_motion": "S 95%; bends Fe₂S₆ groups"}, {"frequency_cm-1": 186, "symmetry": "Ag", "kinetic_energy_and_motion": "S 80%, Fe 18%; bends Fe₂S₆ groups"}, {"frequency_cm-1": 190, "symmetry": "B3g", "kinetic_energy_and_motion": "S 74%, Fe 24%; bends Fe₂S₆ groups"}, {"frequency_cm-1": 278, "symmetry": "B1g", "kinetic_energy_and_motion": "S 62%, Fe 38%; stretches Fe–S antisymmetrically"}, {"frequency_cm-1": 278, "symmetry": "B2g", "kinetic_energy_and_motion": "S 62%, Fe 38%; stretches Fe–S antisymmetrically"}, {"frequency_cm-1": 335, "symmetry": "B3g", "kinetic_energy_and_motion": "S 99%; stretches Fe–S symmetrically"}, {"frequency_cm-1": 335, "symmetry": "Ag", "kinetic_energy_and_motion": "S 100%; stretches Fe–S symmetrically"}, {"frequency_cm-1": 337, "symmetry": "B2g", "kinetic_energy_and_motion": "S 58%, Fe 42%; stretches Fe–S antisymmetrically"}, {"frequency_cm-1": 338, "symmetry": "B1g", "kinetic_energy_and_motion": "S 58%, Fe 42%; stretches Fe–S antisymmetrically"}, {"frequency_cm-1": 353, "symmetry": "B3g", "kinetic_energy_and_motion": "S 63%, Fe 37%; stretches Fe–S symmetrically"}, {"frequency_cm-1": 360, "symmetry": "Ag", "kinetic_energy_and_motion": "S 63%, Fe 37%; stretches Fe–S symmetrically"}], "optical_modes_by_where_symmetry_allows_them": {"Raman": "11Ag + 10B1g + 10B2g + 11B3g", "infrared": "11B1u + 11B2u + 8B3u", "neither Raman nor infrared": "9Au"}}, "ground_state": {"method": "r²SCAN+rVV10", "program": "dft", "energy_above_hull_meV_per_atom": 0, "magnetic_order": "antiferromagnetic"}, "notes_on_the_results": {"notes": ["The run for the Raman lines' strengths gave no result.", "The lowest frequency is too near zero to tell whether the crystal would distort, since for such a vibration a real one under 20 cm⁻¹ can't be told from an imaginary one.", "Its harmonic spectrum, by frozen waves, has a mode of 10i cm⁻¹ at Γ, so the crystal may distort at 0 K, and all of this is for the undistorted structure."]}, "run_times": {"this_property": ["r²SCAN+rVV10 finite-difference Γ-point phonons with their ground state (56 atoms, 8 k-points, spin-polarised): 15 min on 16 vCPUs (Intel Xeon).", "PBEsol single point (56 atoms, 6 k-points, spin-polarised): 19 s on 16 vCPUs (Intel Xeon).", "PBEsol DFPT Raman tensors and χ⁽²⁾ with their ground state, stopped by an error (56 atoms, 6 k-points, spin-polarised): 33 min on 16 vCPUs (Intel Xeon).", "Together these used 13 vCPU-hours."]}}